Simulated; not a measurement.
{"formula": "MnNiSi", "space_group": "Pnma", "property": "magnetic ground state among collinear orders", "method": {"name": "r²SCAN", "program": "dft", "known_error": "On metals of V to Ni other than oxides and halides in our tests, it told rightly whether a magnet has a net moment or is an antiferromagnet in 82 of 96, made strong magnets' net moments 14% too large on average, and gave moments to 13 of 22 that have no magnetic order."}, "notes": ["The moments are spins alone, and a site's is that within a sphere whose radius is about 0.4 of its atom's shortest bond.", "Moments that are too large can reverse the polarisation's sign, as they do in iron.", "In our tests r²SCAN made most magnetic metals' net moments too large, a few by over half. A weak moment can be several times too large, and even a large one may not be real.", "r²SCAN's large moments on Mn made several metals' volumes over 5% too large in our tests."], "caution": "Some of these results are doubtful; see the notes after them.", "structure": {"cell": {"a": 5.933, "b": 3.533, "c": 6.851}, "sites": [["Mn", "4c", 0.0291, 0.25, 0.1714], ["Ni", "4c", 0.1412, 0.25, 0.5602], ["Si", "4c", 0.2629, 0.25, 0.871]], "relaxed_in": "r²SCAN", "starting_structure": "a calculated one from the Materials Project"}, "values": {"magnetic_order": "ferromagnetic", "kind_of_order_is_decided_in_this_method": true, "net_moment_μB_per_formula_unit": 3.05, "magnetisation_T": 0.99, "site_moments_μB": {"Mn": 3.15, "Ni": 0.1, "Si": -0.11}, "spin_polarisation_at_fermi_level_percent": -10, "list_of_orders": [{"order": "parallel spins", "energy_meV_per_magnetic_atom": 0}, {"order": "spins opposed in none of the Mn–Mn pairs at 2.96 Å, half at 3.16 Å and none at 4.85 Å", "energy_meV_per_magnetic_atom": 57}, {"order": "spins opposed in none of the Mn–Mn pairs at 2.96 Å, all at 3.16 Å and none at 4.85 Å", "energy_meV_per_magnetic_atom": 111}, {"order": "spins opposed in none of the Mn–Mn pairs at 2.96 Å, half at 3.16 Å and all at 4.85 Å", "energy_meV_per_magnetic_atom": 121}, {"order": "spins opposed in all of the Mn–Mn pairs at 2.96 Å, half at 3.16 Å and none at 4.85 Å", "energy_meV_per_magnetic_atom": 143}]}, "measured": ["The measured magnetic order of its Mn atoms is ferromagnetic (quoted by Liu et al., arXiv:1103.1313, 2011).", "The measured net moment is 2.62 μB per formula unit (quoted by Liu et al., Scientific Reports, 2016).", "A real order can be non-collinear, or repeat over a longer distance than any of the few arrangements that are calculated.", "A measured moment includes the orbital part, which a calculation without spin–orbit coupling leaves out.", "Measured: net moment 0.873 μB/atom.", "Measured: ordered moment 2.61 μB (for Mn, neutron powder diffraction).", "Measured: saturation moment per atom 0.8733 μB (saturation magnetization).", "Measured: saturation moment per atom 0.773 μB (300 K, at 20 kOe)."], "ground_state": {"method": "r²SCAN", "program": "dft", "energy_above_hull_meV_per_atom": 0}, "notes_on_the_results": {"notes": ["By their coarse meshes of k-points, the list's energies can be several meV off.", "The polarisation is averaged over about 0.1 eV, and is negative since it favours the minority spin.", "This is the lowest state found from 13 collinear starts. The list's distances and energies, per Mn, are from rougher runs with fewer k-points, on the structure relaxed from parallel spins. With the two compared states relaxed and with the full k-points, the best other state lies 55 meV per Mn higher. The list leaves out further states, from +158 up."]}}